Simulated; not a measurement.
{"material": "amorphous Si₅₉Mg₄₁ oxide", "family": "silicate glasses and oxynitrides", "design": {"base": "Si", "second": "Mg", "second_percent": 41, "third": null, "third_percent": 0, "fourth": null, "fourth_percent": 0, "nitrogen": 0}, "nominal_atomic_percent": {"Mg": 15.83, "O": 61.39, "Si": 22.78}, "method": "The learned potential PET-MAD-S 1.6 cooled 6 melts of about 101 atoms (starting temperature 3700 to 4000 K) at 80 to 88 K/ps, with its pressure corrected to DFT's, to 45% of their starting temperature, and then to 300 K in a few ps. r²SCAN+rVV10 then relaxed each glass's atoms and volume at 0 K. Springs kept the hot anions from pairing. So fast a quench leaves more disorder than a real glass has, and the composition may really crystallise or unmix. VASP then calculated the cells in r²SCAN+rVV10 at one k-point, without spin. A learned potential proposes how the ions follow a strain or a field, and directions in which it slides are pinned. That can leave one cell's modulus a fifth too high. The moduli are Voigt's averages, an upper bound. Neighbours are counted within 1.32 times the cation's usual distance to its three nearest anions, and their means are over the cations. The mean bond length averages each kind of bond's median. The formation energy is from the elements' crystals and molecules, with no correction. The electrons' responses are plain r²SCAN's. The spectrum is of independent electrons on a finer mesh, with the empty bands raised by HSE06's shift. Tauc's line is fitted where α is 30,000 to 200,000 per cm, and no gap is given where it ends well below the cells' lowest transitions. The index is at 633 nm, from ε∞ in a finite field, with that spectrum's dispersion.", "check_against_measurements": {"summary": "Against measurements on dense films and bulk glasses of oxides and oxynitrides, this method's mean error, and its root-mean-square error in a change, were: density 1% low and 5% (45 cases); Young's modulus 18% low and 21% (29 cases); index 1% high and 3% (34 cases); dielectric constant κ 3% low and 37% (76 cases); Tauc gap 13% low and 23% (31 cases, and 1 with no value). Over amorphous materials of all sorts, they were 1% high and 2% for 50 bond lengths, and 1% high and 13% for 53 coordination numbers. No formation energy or thermal conductivity was compared.", "properties": {"density": {"bar": "met", "least_change_taken_as_resolved": "12%"}, "Young's modulus": {"bar": "missed, with an error in a change of 21% (23% among films), against a bar of 11% and 64% for predicting no change", "least_change_taken_as_resolved": "26%"}, "refractive index": {"bar": "missed, with an error in a change of 4.1% among films, against a bar of 3.5% and 19% for predicting no change", "least_change_taken_as_resolved": "7%"}, "dielectric constant κ": {"bar": "missed, with an error in a change of 37% (45% among films), against a bar of 15% and 90% for predicting no change", "least_change_taken_as_resolved": "45%"}, "Tauc gap": {"bar": "missed, with an error in a change of 23%, against a bar of 9% and 39% for predicting no change", "least_change_taken_as_resolved": "26%"}, "mean bond length": {"bar": "missed, with an error in a change of 2.7% among films, against a bar of 2% and 22% for predicting no change", "least_change_taken_as_resolved": "4%"}, "mean coordination number": {"bar": "missed, with an error in a change of 13% (15% among films), against a bar of 10% and 69% for predicting no change", "least_change_taken_as_resolved": "17%"}}}, "density_g_per_cm3": {"mean": 2.655, "standard_error": 0.033, "cells": 6}, "youngs_modulus_gpa": {"mean": 88.776, "standard_error": 2.948, "cells": 6}, "refractive_index": {"mean": 1.559, "standard_error": 0.009, "cells": 4}, "static_dielectric_constant": {"mean": 6.326, "standard_error": 0.173, "cells": 4}, "tauc_gap_ev": {"mean": 6.056, "standard_error": 0.06, "cells": 4}, "mean_coordination": {"mean": 4.312, "standard_error": 0.022, "cells": 6}, "mean_bond_length_angstrom": {"mean": 1.805, "standard_error": 0.002, "cells": 6}, "formation_energy_ev_per_atom": {"mean": -2.979, "standard_error": 0.005, "cells": 6}, "neighbours": {"Mg": {"O": {"number": 4.75, "median_distance_angstrom": 2.023}}, "O": {"Mg": {"number": 1.226, "median_distance_angstrom": 2.023}, "Si": {"number": 1.487, "median_distance_angstrom": 1.625}}, "Si": {"O": {"number": 4.007, "median_distance_angstrom": 1.625}}}, "spectrum": {"note": "Near and below the gap it includes the defect states that so fast a quench leaves.", "photon_energy_ev": [5.1, 5.6, 6.1, 6.6, 7.1, 7.6, 8.1, 8.6, 9.1], "epsilon_2": [0.0, 0.003, 0.02, 0.066, 0.144, 0.317, 0.478, 0.66, 0.839]}, "notes_on_the_results": {"remarks": ["HSE06's highest filled and lowest empty levels at Γ, which may be a defect's, lie 5.51, 5.65, 5.37, 5.45 eV apart in the cells. It puts the six levels on each side of the gap 1.13 eV further apart, on average, than r²SCAN does.", "Tauc's line is fitted to the cells' mean r²SCAN spectrum of independent electrons, raised by that much, where α is 30,000 to 200,000 cm⁻¹. α first reaches 10,000 cm⁻¹ at 6.55 eV and 100,000 cm⁻¹ at 8.05 eV.", "The cells' own indices are 1.571, 1.576, 1.538, 1.549, and those cells' mean density is 2.631 g/cm³."]}, "run_times": ["melt and quench on the learned potential PET-MAD-S 1.6, 6 runs (101 atoms): 4,513 to 4,778 s each on 4 vCPUs (AMD EPYC).", "r²SCAN+rVV10 relaxation in VASP, 6 runs (101 atoms): 191 to 428 s each on 16 vCPUs (AMD EPYC, Intel Xeon).", "r²SCAN response to a field in VASP, 4 runs (101 atoms): 885 to 1,220 s each on 16 vCPUs (AMD EPYC).", "r²SCAN+rVV10 force constants in VASP, 4 runs (101 atoms): 427 to 846 s each on 16 vCPUs (AMD EPYC, Intel Xeon).", "r²SCAN+rVV10 elastic constants in VASP, 6 runs (101 atoms): 568 to 738 s each on 16 vCPUs (AMD EPYC, Intel Xeon).", "HSE06 levels in VASP, 4 runs (101 atoms): 90 to 158 s each on 16 vCPUs (AMD EPYC, Intel Xeon).", "r²SCAN optical spectrum in VASP, 4 runs (101 atoms): 460 to 612 s each on 16 vCPUs (AMD EPYC, Intel Xeon).", "r²SCAN response to a field in VASP (again, by damped steps, as the Born charges had missed their sum rule) (101 atoms): 1,626 s on 16 vCPUs (AMD EPYC)."]}